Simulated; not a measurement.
{"formula": "C2HCsN8", "space_group": "Pc", "property": "relaxed structure and formation energy", "method": {"name": "r²SCAN+rVV10", "program": "dft", "known_error": "On molecular and organic crystals with hydrogen in our tests, none with a Hubbard U, it put 14 formation energies 0.1 eV per atom below their measured enthalpies, and made volumes 5% too small, on average. Its competing phases and elements may have used any of our builds. Put on one zero, their energies agreed within 0.13 meV per atom in nine of ten, but about one magnetic run in fifty ended in another state."}, "notes": ["A learned potential took the relaxation's first steps, and DFT finished it. No distortion of lower symmetry was looked for, except any that an order of spins or orbitals brings, so the crystal may be unstable against one.", "The hull is built from a list of measured and predicted phases of these elements, in the same method. Most of those were relaxed by a learned potential and then loosely by DFT, which in a few left the potential's cell as it was.", "An organic compound can lie far above the hull and still keep, since its bonds change only over high barriers.", "The groups are judged by their atoms' distances, and leave out bonds to metals.", "A label such as Cs1 counts that element's sites, in the structure's order.", "The formation energy is relative to bcc Cs, graphite, N₂ molecules and H₂ molecules.", "Our list of phases has no other structure of this formula, so none was compared.", "The gap in r²SCAN+rVV10 is typically 20 to 30% too narrow, by our tests."], "structure": {"cell": {"a": 4.585, "b": 8.644, "c": 16.222, "beta": 95.04}, "sites": [["Cs", "2a", 0, 0.019, 0], ["Cs", "2a", 0.213, 0.4645, 0.6121], ["C", "2a", 0.5132, 0.2861, 0.8329], ["C", "2a", 0.607, 0.2628, 0.3522], ["C", "2a", 0.6242, 0.2414, 0.2648], ["C", "2a", 0.7081, 0.2095, 0.7808], ["N", "2a", 0.0283, 0.061, 0.7407], ["N", "2a", 0.1999, 0.4306, 0.8743], ["N", "2a", 0.2941, 0.346, 0.9386], ["N", "2a", 0.3287, 0.3988, 0.8069], ["N", "2a", 0.4176, 0.1893, 0.3964], ["N", "2a", 0.4523, 0.1462, 0.2169], ["N", "2a", 0.4949, 0.2526, 0.9137], ["N", "2a", 0.4719, 0.2454, 0.4729], ["N", "2a", 0.5297, 0.1568, 0.1397], ["N", "2a", 0.685, 0.3481, 0.4747], ["N", "2a", 0.7429, 0.2563, 0.1411], ["N", "2a", 0.7277, 0.2436, 0.7008], ["N", "2a", 0.7742, 0.3614, 0.3991], ["N", "2a", 0.8076, 0.3119, 0.2181], ["N", "2a", 0.8922, 0.0966, 0.8072], ["N", "2a", 0.9314, 0.1478, 0.6772], ["H", "2a", 0.0329, 0.4832, 0.3789], ["H", "2a", 0.2811, 0.067, 0.2314]], "relaxed_in": "r²SCAN+rVV10", "before_relaxation": {"source": "a calculated one from the Materials Cloud three-dimensional crystals database, as copied in the data set Massive Atomic Diversity", "space_group": "Pc", "cell": {"a": 4.601, "b": 8.727, "c": 16.329, "beta": 92.23}, "sites": [["Cs", "2a", 0, 0.0349, 0], ["Cs", "2a", 0.2024, 0.4492, 0.612], ["C", "2a", 0.5054, 0.2897, 0.8328], ["C", "2a", 0.6043, 0.2585, 0.3514], ["C", "2a", 0.6079, 0.2426, 0.2636], ["C", "2a", 0.7008, 0.2078, 0.7811], ["N", "2a", 0.0202, 0.0558, 0.742], ["N", "2a", 0.1912, 0.4382, 0.8732], ["N", "2a", 0.2853, 0.3614, 0.9384], ["N", "2a", 0.3206, 0.3988, 0.8058], ["N", "2a", 0.4271, 0.181, 0.3996], ["N", "2a", 0.4347, 0.1491, 0.2182], ["N", "2a", 0.486, 0.2657, 0.9143], ["N", "2a", 0.4932, 0.2317, 0.4752], ["N", "2a", 0.5003, 0.1667, 0.14], ["N", "2a", 0.7019, 0.3354, 0.4731], ["N", "2a", 0.7084, 0.2683, 0.138], ["N", "2a", 0.721, 0.2316, 0.7001], ["N", "2a", 0.7755, 0.3546, 0.3958], ["N", "2a", 0.7809, 0.3183, 0.2138], ["N", "2a", 0.8852, 0.0987, 0.8086], ["N", "2a", 0.9237, 0.1341, 0.6772], ["H", "2a", 0.0181, 0.4732, 0.3773], ["H", "2a", 0.26, 0.065, 0.2341]]}}, "values": {"formation_energy_eV_per_atom": 0.014, "energy_above_hull_meV_per_atom": 217, "cohesive_energy_eV_per_atom": 4.73, "band_gap_eV": 4.18, "gap_is_direct": true, "least_direct_gap_eV": 4.18, "density_g_per_cm3": 2.8, "volume_Å3_per_atom": 13.34, "magnetic_order": "none", "covalent_groups_of_non_metals_per_formula_unit": {"C2HN8": 1}, "dimensions_of_bonding": 3, "is_polar": true, "nearest_neighbours_Å": {"N–H": 1.08, "N–N": 1.3, "C–N": 1.33, "Cs–N": 3.19}, "neighbours": {"Cs1 and Cs2": "13 N at 3.19 to 3.65 Å [more N from 3.78 Å]", "C1, C2, C3 and C4": "2 N at 1.33 to 1.35 Å and 1 C at 1.44 Å", "N1": "2 N at 1.32 and 1.33 Å (111° apart)", "N2": "1 H at 1.08 Å and 2 N at 1.31 and 1.32 Å (N–N–N 114°)", "N3 and N16": "2 N at 1.31 to 1.33 Å (107 to 109° apart) and 2 Cs at 3.24 to 3.32 Å", "N4, N14 and N15": "1 N at 1.32 to 1.35 Å, 1 C at 1.33 to 1.34 Å (N–N–C 102 to 105°) and 1 Cs at 3.19 to 3.27 Å", "N5, N7 and N12": "1 C at 1.33 to 1.35 Å, 1 N at 1.31 to 1.34 Å (C–N–N 104 to 106°) and 2 Cs at 3.21 to 3.52 Å", "N6": "1 H at 1.08 Å, 1 N at 1.33 Å and 1 C at 1.34 Å (N–N–C 108°)", "N8, N9, N10 and N11": "2 N at 1.30 to 1.35 Å (107 to 111° apart) and 3 Cs at 3.20 to 3.59 Å", "N13": "1 N at 1.33 Å and 1 C at 1.34 Å (N–N–C 105°)", "H1 and H2": "1 N at 1.08 Å, facing 1 N at 1.62 to 1.64 Å (N–H···N 172°)"}, "shortest_distances_of_other_pairs_Å": {"Cs–C": 3.76}, "lowest_mixture_of_other_formulas": [{"formula": "N2", "space_group": "P4_2/mnm", "share_of_atoms": 0.389, "formation_energy_eV_per_atom": -0.047, "structure_is_from": "the Materials Project"}, {"formula": "CsC2N3", "space_group": "P1", "share_of_atoms": 0.333, "formation_energy_eV_per_atom": -0.28, "structure_is_from": "our own calculations"}, {"formula": "C3H6N6", "space_group": "P2_1/c", "share_of_atoms": 0.208, "formation_energy_eV_per_atom": -0.23}, {"formula": "Cs2CN2", "space_group": "C2/m", "share_of_atoms": 0.069, "formation_energy_eV_per_atom": -0.621, "structure_is_by_analogy": true}], "energy_above_that_mixture_meV_per_atom": 217}, "notes_on_the_results": {"notes": ["No moments survive from a start with parallel spins.", "The band gap is direct, at the zone-boundary point k = (0.5, 0, 0). Here k is in the reciprocal axes of the conventional cell."]}, "run_times": {"relaxation_and_ground_state": ["The learned potential PET-MAD, first guess at the structure, which DFT may not use (48 atoms): 29 s on 4 vCPUs (AMD EPYC).", "r²SCAN+rVV10 single point, 2 runs (48 atoms): 20 s (16 k-points, spin-polarised) and 33 s (72 k-points) on 16 vCPUs (AMD EPYC).", "r²SCAN+rVV10 relaxation (48 atoms, 16 k-points, 8 steps): 26 s on 16 vCPUs (AMD EPYC).", "r²SCAN+rVV10 single point with band energies, 2 runs (48 atoms, 16 k-points): 22 s (bands at 55 k-points) and 24 s (bands at 28 k-points) on 16 vCPUs (AMD EPYC).", "Together these used 35 vCPU-minutes."]}}